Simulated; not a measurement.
{"series": "Loss of NHMe from M(NHMe)(NMe2)3 as a radical, in the gas", "what_changes": "the central atom, M", "about": "These values are gathered from the members' own records, and the series may have further members that aren't given here. A pair of members is compared in the methods that have both. The methods disagree on it if two put it in opposite orders, each by more than any stated margin, and it's otherwise too close to tell if one is within that margin. Signs are counted likewise. A percentage is null where the mean size is within the margin. Agreement between methods doesn't show that they're right.", "quantities": [{"quantity": "the reaction's enthalpy at 298 K, in kJ/mol", "methods_and_checks": [{"for": ["Ti(NHMe)(NMe2)3", "Zr(NHMe)(NMe2)3", "Hf(NHMe)(NMe2)3"], "about": "Single points, in Gaussian bases, on PBE0-D3(BJ) structures, with shared vibrational and spin–orbit terms. CCSD(T) is in a triple-zeta basis, with MP2's correction to quadruple zeta. A member may never have been made. The check that follows covers only the members that are marked as within it. On 30 measured transition metals' bond enthalpies (nearly all to F, Cl or methyl, and none of them to Zr or Hf), ωB97M-V is off by a mean of 18 kJ/mol (4.8%), and passes the marks that were set beforehand."}, {"for": ["Si(NHMe)(NMe2)3"], "about": "Single points, in Gaussian bases, on PBE0-D3(BJ) structures, with shared vibrational and spin–orbit terms. CCSD(T) is in a triple-zeta basis, with MP2's correction to quadruple zeta. A member may never have been made. The check that follows covers only the members that are marked as within it. On 36 measured main-group bond enthalpies (nearly all to H, halogens or alkyls, and none of them to Ga or In), ωB97M-V is off by a mean of 10 kJ/mol (3.1%), and passes the marks that were set beforehand."}], "members": [{"member": "Ti(NHMe)(NMe2)3", "note": "ωB97M-V's reaction energy is 29 kJ/mol below CCSD(T)'s 376 (both electronic), so the main value is unsure.", "ωB97M-V": 336.1, "PBE0-D3(BJ)": 334.9, "r²SCAN-D4": 343.9, "ωB97M(2)": 359.1, "CCSD(T)": 365.3}, {"member": "Zr(NHMe)(NMe2)3", "ωB97M-V": 388.2, "PBE0-D3(BJ)": 370.3, "r²SCAN-D4": 360.0, "ωB97M(2)": 388.6, "CCSD(T)": 386.2}, {"member": "Hf(NHMe)(NMe2)3", "ωB97M-V": 415.4, "PBE0-D3(BJ)": 395.1, "r²SCAN-D4": 385.2, "ωB97M(2)": 416.5, "CCSD(T)": 414.0}, {"member": "Si(NHMe)(NMe2)3", "ωB97M-V": 445.4, "PBE0-D3(BJ)": 414.7, "r²SCAN-D4": 399.0, "ωB97M(2)": 442.8, "CCSD(T)": 438.5}], "agreement": {"margin": 4.0, "all methods": {"on_each_member's_sign": {"agree": 4, "disagree": 0}, "on_each_pair's_order": {"agree": 6, "disagree": 0}}, "PBE0-D3(BJ) against ωB97M-V": {"on_each_member's_sign": {"agree": 4, "disagree": 0}, "on_each_pair's_order": {"agree": 6, "disagree": 0}, "mean_difference": -17.5, "mean_absolute_difference_as_percent_of_the_mean_size": 4.4, "mean_absolute_difference_in_changes_between_members_as_percent_of_their_mean_size": 25.6}, "r²SCAN-D4 against ωB97M-V": {"on_each_member's_sign": {"agree": 4, "disagree": 0}, "on_each_pair's_order": {"agree": 6, "disagree": 0}, "mean_difference": -24.2, "mean_absolute_difference_as_percent_of_the_mean_size": 7.1, "mean_absolute_difference_in_changes_between_members_as_percent_of_their_mean_size": 46.4}, "ωB97M(2) against ωB97M-V": {"on_each_member's_sign": {"agree": 4, "disagree": 0}, "on_each_pair's_order": {"agree": 6, "disagree": 0}, "mean_difference": 5.48, "mean_absolute_difference_as_percent_of_the_mean_size": 1.7, "mean_absolute_difference_in_changes_between_members_as_percent_of_their_mean_size": 21.8}, "CCSD(T) against ωB97M-V": {"on_each_member's_sign": {"agree": 4, "disagree": 0}, "on_each_pair's_order": {"agree": 6, "disagree": 0}, "mean_difference": 4.73, "mean_absolute_difference_as_percent_of_the_mean_size": 2.5, "mean_absolute_difference_in_changes_between_members_as_percent_of_their_mean_size": 30.7}}}, {"quantity": "the length of the bond that breaks, in Å", "methods_and_checks": ["Relaxed in PBE0-D3(BJ), in the DFT code. On 33 measured gas-phase bond lengths, PBE0-D3(BJ) is off by a mean of 0.009 Å (0.5%), and passes the marks that were set beforehand."], "members": [{"member": "Ti(NHMe)(NMe2)3", "PBE0-D3(BJ)": 1.913}, {"member": "Zr(NHMe)(NMe2)3", "PBE0-D3(BJ)": 2.052}, {"member": "Hf(NHMe)(NMe2)3", "PBE0-D3(BJ)": 2.036}, {"member": "Si(NHMe)(NMe2)3", "PBE0-D3(BJ)": 1.715}]}]}